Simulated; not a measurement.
{"formula": "Ca2Pt2P", "space_group": "C2/c", "property": "Bader charges", "method": {"name": "r²SCAN, with Bader's analysis of the density", "program": "our DFT code", "known_error": "In our tests on over 100 crystals, our DFT code's and VASP's mean charges of an element differed by 0.01 e in the median, and by about 0.3 e at most, in perchlorates, where our DFT code's match a calculation with all the electrons."}, "notes": ["A Bader charge is not an oxidation state: in a salt it's usually smaller, and in an alloy it also counts how the atoms share the space.", "Our own script averages the atoms' charges, and gives any maximum of the density on a bond between two like atoms of a non-metal or metalloid to those atoms.", "Electrons between the atoms, as in an electride, count as an atom's unless the density has a maximum there.", "The values leave out spin–orbit coupling."], "structure": {"cell": {"a": 9.534, "b": 5.468, "c": 7.863, "beta": 102.98}, "sites": [["Ca", "8f", 0.1518, 0.1214, 0.1585], ["Pt", "8f", 0.1256, 0.3832, 0.4869], ["P", "4e", 0, 0.6371, 0.25]], "relaxed_in": "r²SCAN", "starting_structure": "a calculated one from the Alexandria database"}, "values": {"mean_charges_e": {"Ca": 1.39, "Pt": -1.09, "P": -0.61}, "mean_basin_volumes_Å3": {"Ca": 13.3, "Pt": 25.6, "P": 22.0}}, "ground_state": {"method": "r²SCAN", "program": "our DFT code", "energy_above_hull_meV_per_atom": 104, "magnetic_order": "none"}, "run_times": {"this_property": ["Our DFT code, r²SCAN single point with Bader charges (10 atoms, 480 k-points): 8 s on 16 vCPUs (AMD EPYC)."]}}